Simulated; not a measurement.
{"formula": "KPuTiO6", "space_group": "P-31c", "property": "magnetic ground state among collinear orders", "method": {"name": "r²SCAN+U (U = 1 eV on Pu and 1.4 eV on Ti)", "program": "dft", "known_error": "Our tests don't give its error for the magnetic order of a compound of Np or Pu, and it can choose the wrong order, or give one to a crystal that really has none."}, "notes": ["The moments are spins alone, and a site's is that within a sphere whose radius is about 0.4 of its atom's shortest bond.", "The values with spin–orbit coupling rest on a further run, with no atom moved and the spins started along c. All the others leave it out. A small change in an actinide's spin doesn't show that the coupling matters little.", "The moments on plutonium are the spins alone, without the orbital moment, which opposes the spin and is usually as large or larger. The real moments on plutonium, and their order, may be quite different, or they may vanish.", "With spin–orbit coupling a gap in r²SCAN+U is usually too narrow, so it needn't be nearer the real one than the gap without."], "caution": "Some of these results are doubtful; see the notes after them.", "values": {"magnetic_order": "ferromagnetic", "kind_of_order_is_decided_in_this_method": false, "net_moment_μB_per_formula_unit": 1.0, "magnetisation_T": 0.081, "site_moments_μB": {"Pu": 1.24, "O": -0.08}, "with_spin_orbit": {"sizes_of_spin_moments_μB": {"Pu": 1.12}, "net_spin_moment_μB_per_formula_unit": 0.96}, "without_it_on_the_same_k_points": {"sizes_of_spin_moments_μB": {"Pu": 1.24}, "net_spin_moment_μB_per_formula_unit": 1.0}, "list_of_orders": [{"order": "spins opposed in 2/3 of the Pu–Pu pairs at 5.35 Å and 1/3 at 6.60 Å", "energy_meV_per_magnetic_atom": -0.2}, {"order": "spins opposed in 2/3 of the Pu–Pu pairs at 5.35 Å and 2/3 at 6.60 Å", "energy_meV_per_magnetic_atom": -0.2}, {"order": "spins opposed in 2/3 of the Pu–Pu pairs at 5.35 Å and half at 6.60 Å", "energy_meV_per_magnetic_atom": -0.1}, {"order": "parallel spins", "energy_meV_per_magnetic_atom": 0}]}, "structure": {"cell": {"a": 5.346, "c": 11.67}, "sites": [["K", "2b", 0, 0, 0], ["Pu", "2c", "1/3", "2/3", 0.25], ["Ti", "2d", "2/3", "1/3", 0.25], ["O", "12i", 0.0037, 0.3806, 0.6589]], "relaxed_in": "r²SCAN+U (U = 1 eV on Pu and 1.4 eV on Ti)", "starting_structure": "a calculated one from the Alexandria database"}, "ground_state": {"method": "r²SCAN+U", "program": "dft", "energy_above_hull_meV_per_atom": 134}, "notes_on_the_results": {"notes": ["By their coarse meshes of k-points, the list's energies can be several meV off.", "The lowest orders that were compared lie within 1 meV per magnetic atom of each other, so in this method the crystal would order only below about 10 K, if at all, unless other pairs of spins couple more strongly.", "The magnetic order is undecided, since the lowest states are too close to rank with confidence. One of them has opposed spins and no net moment, and the values are for another.", "This is the lowest state found from seven collinear starts. The list's distances and energies, per Pu, are from rougher runs with fewer k-points, on the structure relaxed from parallel spins. The differences below zero are too small for those runs to tell, and the lowest had no final run. The gap depends on the order: in r²SCAN+U and on the same k-points, another state, with opposed spins and no net moment, has a gap that is 0.06 eV wider. The list leaves out further states, from 0.0 up.", "The electrons with a U may settle in several states, and this is the lowest that a search found in this cell."]}}